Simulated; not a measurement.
{"step": "Ir(C2H4)2(acac)* → Ir(CH3C(O)CC(CH3)O)(C2H4)2* + H*", "abbreviations": {"acac": "acetylacetonate, C5H7O2"}, "face": "Ir(211)", "about": "Part of a network of reactions for the thermal atomic layer deposition of Ir on itself. The slab was cut from the crystal at rev-vdW-DF2's lattice (a = 3.859 Å), and is 8.5 Å thick, with its lowest 50% of atoms held. It has (111) terraces three atoms wide, between (100) steps. In rev-vdW-DF2's tests of this slab with Cl, CO and an adatom, a finer k-mesh than the energies' moved an energy of adsorption by up to 0.008 eV (0.4%), a wider cell (where the site was the same) by 0.009 eV (0.5%), and more held layers by 0.02 eV (1.2%), where the percentages are of those energies' mean size.", "method": "Plane-wave PAW DFT in our DFT code. rev-vdW-DF2 made the structures and vibrations, from starts that learned potentials proposed, and r²SCAN+rVV10, optB88-vdW and RPBE are single points on those structures. optB88-vdW is close kin to rev-vdW-DF2, so their agreement shows little, and RPBE has no dispersion, so it binds large fragments too weakly. A star marks what is adsorbed. Each fragment is alone in its cell on a clean face, where a film that grows is crowded and rough. Energies are electronic, with no zero-point energy unless they say so. The slab is Ir120, with its lowest 60 atoms held, in a cell of 1.82 nm² by 27.5 Å, with a dipole correction. Its k-mesh is 2×2 shifted for structures and 2×2 shifted for energies, which are extrapolated from a Gaussian smearing of 0.2 eV. Each energy had a search for lower electronic states. rev-vdW-DF2's also tested for a magnet, and the other methods have spin only where it found one. Wavenumbers are with the slab held still, so by the reduced mass the stretch of a bond to one of its atoms is too low, by up to about half where that atom is much the lighter. Reactants and products are each at their lowest found, and apart, from runs that aren't among those timed here. For a metal complex that any cycle doses, a whole silane, H2, O2, O3 and N2O, that is only among the forms in which it lands from the gas. Free molecules and solids were relaxed in rev-vdW-DF2 too, in cells and meshes of their own, and each method has one cutoff for them and the slab. Atoms count as bonded within 1.22 times the sum of their covalent radii plus 0.1 Å, and hollows of different stacking aren't told apart.", "search": "The learned potential PET-MAD began 18 scans and 40 guesses with the bonds half made, and refined the lowest, which it also tried at 24 other places. Another learned potential climbed from 32 copies of the lowest tops. DFT tried 4 of the lowest paths, and a lower one may exist. Moves between sites and conformers are taken to be faster than the step. One calculator jumped between all these structures, which is the likely cause of any warning on its trajectory's energy.", "known_errors": ["Against 15 barriers of small molecules on Ru, Rh, Ir and NiAl, derived from measurements (three are those of functionals that match molecular beams, one of them RPBE), the mean absolute error was 0.41 eV (46% of the mean size) in rev-vdW-DF2, 0.50 (55%) in r²SCAN+rVV10, 0.35 (39%) in optB88-vdW and 0.16 (18%) in RPBE. On average rev-vdW-DF2 put the 7 from the gas 0.56 eV (77%) too low, the 5 splittings on the surface 0.29 eV (31%) too low and the 3 recombinations 0.28 eV (22%) too high. In rev-vdW-DF2, 29 differences between them of over 0.2 eV (0.87 on average) were 58% off, and 86% had the right sign. So rev-vdW-DF2 missed our pass mark (0.2 eV and 25%, with differences under 50% off and 85% right in sign). RPBE met it. Trends between faces are barely tested. No measured case had a halogen, a precursor or a large ligand, or was on Mo or a silicide.", "In all 26 whole reactions that were checked against tabulated enthalpies (of metal halides, carbonyls and RuO₄), all four methods put the way from the gaseous precursor to the film too far uphill, by a mean 1.6 to 1.9 eV a molecule (47% to 57% of the mean size). Their spread doesn't show this error, and how it's shared among the steps is unknown.", "A random 162 steps were searched again on PET-MAD alone, about three times as hard and from another seed. In rev-vdW-DF2 its top was over 0.1 eV lower (about 14% of a typical barrier) in 24, and that much higher in 11. Only 10 of the lower ones were converged saddles that lead to the products, and those were at most 0.5 eV lower.", "As a test of the program alone, VASP made r²SCAN+rVV10 single points on the same structures for 1099 steps of smaller fragments without spin. Its barriers differed from our DFT code's by a mean 0.004 eV (0.6% of their mean size), and by at most 0.03."], "outcome": "The top is a saddle that was converged on DFT's forces, with a negative curvature along its mode. DFT relaxations from its two sides gave the structures before and after it. Those could stop at 0.05 eV/Å, so either may be a shelf and no true minimum.", "top_above_the_reactants_eV": {"rev-vdW-DF2": 0.83, "r²SCAN+rVV10": 0.93, "optB88-vdW": 0.8, "RPBE": 0.57, "range": "0.36 eV, 46% of their mean size (0.13 eV without RPBE)"}, "top_above_the_free_molecule_eV": {"rev-vdW-DF2": -2.37, "r²SCAN+rVV10": -2.98, "optB88-vdW": -2.3, "RPBE": 0.11, "range": "3.09 eV, 159% of their mean size (0.68 eV without RPBE)", "signs": "differ, but only by RPBE's"}, "reaction_energy_eV": {"rev-vdW-DF2": -1.66, "r²SCAN+rVV10": -1.76, "optB88-vdW": -1.49, "RPBE": -1.42, "range": "0.34 eV, 21% of their mean size (0.27 eV without RPBE)", "signs": "agree"}, "rates": {"about": "By transition-state theory, at kT/h over the highest in free energy of the top and the two sides, with no tunnelling, diffusion or count of equivalent paths. Where two fragments meet, a constant is per site, and is to be multiplied by both coverages. The adsorbate's atoms vibrate harmonically on a rigid slab, with imaginary modes and those under 50 cm⁻¹ raised to that, which understates the entropy of what is loosely bound.", "°C": [200, 300, 400], "forward": {"rev-vdW-DF2_zero_point_change_to_the_top_eV": -0.11, "rev-vdW-DF2_prefactor_over_the_top_at_300_°C_per_s": "7.2e+13", "log10_rate_constant_per_s": {"rev-vdW-DF2": [6.0, 7.5, 8.5], "r²SCAN+rVV10": [4.9, 6.6, 7.7], "optB88-vdW": [6.4, 7.8, 8.8], "RPBE": [8.8, 9.8, 10.5], "range": [3.9, 3.2, 2.8], "range_without_RPBE": [1.5, 1.2, 1.1]}}, "backward": {"rev-vdW-DF2_zero_point_change_to_the_top_eV": 0.08, "rev-vdW-DF2_prefactor_over_the_top_at_300_°C_per_s": "7.2e+13", "log10_rate_constant_per_s": {"rev-vdW-DF2": [-13.5, -8.7, -5.3], "r²SCAN+rVV10": [-15.7, -10.5, -6.8], "optB88-vdW": [-11.4, -6.9, -3.8], "RPBE": [-8.2, -4.3, -1.5], "range": [7.5, 6.2, 5.3], "range_without_RPBE": [4.3, 3.6, 3.0]}}, "from_the_gas": {"about": "Of an ideal gas that is trapped at every collision, and then either leaves or takes this step, on 15 sites a nm².", "collisions_per_site_and_s_at_10_Pa": [4300.0, 3900.0, 3600.0], "log10_chance_per_collision": {"rev-vdW-DF2": [0.0, 0.0, 0.0], "r²SCAN+rVV10": [0.0, 0.0, 0.0], "optB88-vdW": [0.0, 0.0, 0.0], "RPBE": [-6.2, -6.1, -6.0], "range": [6.2, 6.1, 6.0], "range_without_RPBE": [0.0, 0.0, 0.0]}}}, "in_rev-vdW-DF2": {"apart": {"Ir(C2H4)2(acac)*": "Ir to 2 Ir; C to 1 Ir (×3); H to 1 Ir; O to 1 Ir (×2)", "Ir(CH3C(O)CC(CH3)O)(C2H4)2*": "Ir to 5 Ir; C to 2 Ir (×2); H to 1 Ir; C to 1 Ir; O to 1 Ir", "H*": "H to 2 Ir"}, "along_the_path": {"before": {"eV_against_the_top_on_the_structures_mesh": -0.21, "parting_C20–H21_Å": 1.16, "bonded": "Ir to 2 Ir; C to 1 Ir; C to 2 Ir; H to 1 Ir"}, "top": {"eV_against_the_top_on_the_structures_mesh": 0.0, "parting_C20–H21_Å": 1.52, "bonded": "Ir to 2 Ir; C to 1 Ir; C to 2 Ir; H to 1 Ir"}, "after": {"eV_against_the_top_on_the_structures_mesh": -0.75, "parting_C20–H21_Å": 2.81, "bonded": "Ir to 2 Ir; C to 1 Ir; C to 2 Ir; H to 2 Ir"}}, "at_the_top": {"bonds_to_the_slab_Å": {"Ir1–Ir(s)": [2.62, 2.93], "C18–Ir(s)": [2.29], "C20–Ir(s)": [2.13, 2.14], "H21–Ir(s)": [1.67]}, "own_bonds_Å": {"Ir1–C2": 2.12, "Ir1–C5": 2.12, "C2–C5": 1.44, "Ir1–C8": 2.13, "Ir1–C11": 2.22, "C8–C11": 1.4, "C14–C18": 1.51, "Ir1–O19": 2.04, "C18–O19": 1.32, "C18–C20": 1.49, "C20–C22": 1.47, "C22–C23": 1.5, "Ir1–O27": 2.27, "C22–O27": 1.25}, "bader_charge_e": 0.13, "bader_charges_e": {"Ir1": 0.71, "C2": -0.09, "C5": -0.07, "C8": -0.09, "C11": -0.1, "C14": 0.01, "C18": 0.63, "O19": -1.03, "C20": -0.25, "C22": 0.87, "C23": -0.0, "O27": -1.07}, "work_function_eV": {"clean": 5.53, "with_it": 4.69}, "d_band_centre_of_the_bonded_atoms_when_clean_eV": -1.9, "largest_move_of_a_slab_atom_Å": 0.12, "wavenumbers_cm-1": "838i 33 44 66 85 90 99 116 120 139 143 163 179 181 192 225 259 267 268 298 320 382 417 425 464 487 496 508 578 587 614 652 723 767 782 806 821 887 905 918 959 960 971 980 994 994 999 1002 1151 1161 1174 1176 1222 1230 1270 1327 1336 1384 1392 1405 1405 1411 1418 1461 1479 1525 1913 2889 2904 2912 2981 2986 3005 3012 3024 3025 3057 3058 3089 3091 3109", "structure_Å": "Ir1 0.00 0.00 2.33; C2 -0.43 0.75 4.27; H3 -0.71 -0.09 4.92; H4 0.34 1.41 4.68; C5 -1.39 1.25 3.33; H6 -1.38 2.30 3.03; H7 -2.38 0.78 3.27; C8 1.97 0.82 2.33; H9 2.39 0.62 3.32; H10 2.53 0.38 1.49; C11 1.12 1.91 2.11; H12 1.05 2.36 1.12; H13 0.84 2.57 2.93; C14 -2.51 -3.42 2.33; H15 -2.53 -3.68 3.41; H16 -2.50 -4.35 1.76; H17 -3.43 -2.86 2.10; C18 -1.30 -2.55 2.11; O19 -1.37 -1.44 2.82; C20 0.01 -3.14 1.70; H21 -0.15 -4.65 1.76; C22 1.18 -2.83 2.53; C23 2.19 -3.89 2.83; H24 2.91 -3.53 3.57; H25 2.73 -4.12 1.89; H26 1.71 -4.83 3.15; O27 1.36 -1.68 3.02; Ir(s) -1.05 0.83 0.09; Ir(s) -0.50 -1.83 0.10; Ir(s) 0.07 -4.57 0.11"}}, "notes": ["Whatever has over nine atoms other than H is in a wider cell than the rest. Each energy is taken against its own cell's clean slab."], "doubts": ["Some of these results are doubtful; see the notes after them."], "notes_on_the_results": {"doubts": ["On PET-MAD the molecule broke as it landed in 16 of 112 tries, so it probably also has a faster way to split than this one."]}, "run_times": ["a search for a fragment's poses with the learned potential PET-MAD (147 atoms): 2,318 s on 16 vCPUs (AMD EPYC).", "a search for a step's saddles with the learned potential PET-MAD (147 atoms): 3,023 s on 16 vCPUs (Intel Xeon).", "rev-vdW-DF2 search for a saddle and its ends in our DFT code, with the learned potential PET-MAD choosing the steps, 2 runs (147 atoms): 1,411 to 6,629 s each on 16 vCPUs (AMD EPYC, Intel Xeon).", "rev-vdW-DF2 relaxation of a slab in our DFT code (120 atoms): 117 s on 16 vCPUs (AMD EPYC).", "rev-vdW-DF2 single point on a slab in our DFT code, with a search for lower electronic states, 3 runs (120 to 147 atoms): 104 to 699 s each on 16 vCPUs (AMD EPYC).", "r²SCAN+rVV10 single point on a slab in our DFT code, with a search for lower electronic states, 2 runs (120 to 147 atoms): 311 to 380 s each on 16 vCPUs (AMD EPYC, Intel Xeon).", "optB88-vdW single point on a slab in our DFT code, with a search for lower electronic states, 2 runs (120 to 147 atoms): 120 s each on 16 vCPUs (AMD EPYC).", "RPBE single point on a slab in our DFT code, with a search for lower electronic states, 2 runs (120 to 147 atoms): 76 to 154 s each on 16 vCPUs (AMD EPYC, Intel Xeon).", "searches for saddles and their ends with a learned potential, and not DFT (147 atoms): 23 s on one shared H100.", "rev-vdW-DF2 force constants of an adsorbate by finite differences in our DFT code, 5 runs (147 atoms): 1,533 to 3,174 s each on 16 vCPUs (AMD EPYC, Intel Xeon)."]}